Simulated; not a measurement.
{"formula": "CaAl2O4", "space_group": "P2_1", "property": "electronic permittivity and Born charges", "method": {"name": "HSE06 perturbation theory, with the ions held, on the structure from r²SCAN", "program": "dft", "known_error": "In our tests of HSE06 on 19 crystals without moments, the electronic permittivity was typically 2% from the measured one, and at worst 35% too low."}, "notes": ["The indices and the reflectance, at normal incidence, hold well below the gap and above the vibrations, and the polarisability is by Clausius and Mossotti's relation. A single permittivity is a mean over directions, and the single index and the reflectance follow from the mean electronic permittivity. The principal indices are listed lowest first, and the birefringence is their spread.", "Tensors have x along a and y in the plane of a and b, and a Born tensor is that of the atom at its site's listed position, with a row for each direction of the field. An element's sites are numbered in the structure's order.", "The structure's stability wasn't tested in HSE06.", "The remaining notes are on the crystal's structure and ground state.", "The gap in r²SCAN is typically 20 to 30% too narrow, by our tests."], "caution": "The crystal's structure or ground state is in some doubt; see the notes after the results.", "structure": {"cell": {"a": 5.072, "b": 8.63, "c": 8.19, "beta": 94.89}, "sites": [["Ca", "2a", 0.2027, 0, 0.0306], ["Ca", "2a", 0.2625, 0.0062, 0.4693], ["Al", "2a", 0.1997, 0.6792, 0.3208], ["Al", "2a", 0.2105, 0.683, 0.7125], ["Al", "2a", 0.2857, 0.343, 0.8149], ["Al", "2a", 0.2817, 0.3528, 0.2034], ["O", "2a", 0.0591, 0.8145, 0.8369], ["O", "2a", 0.08, 0.4966, 0.7399], ["O", "2a", 0.0911, 0.1743, 0.8142], ["O", "2a", 0.0943, 0.7347, 0.5117], ["O", "2a", 0.3624, 0.5008, 0.3451], ["O", "2a", 0.3806, 0.4105, 0.0135], ["O", "2a", 0.4155, 0.8289, 0.2747], ["O", "2a", 0.4406, 0.1765, 0.2632]], "relaxed_in": "r²SCAN", "starting_structure": "a guess, made by putting other elements into another crystal's structure, and relaxing or resizing it with learned potentials"}, "values": {"electronic_permittivity": 2.69, "refractive_index": 1.64, "principal_refractive_indices": [1.632, 1.639, 1.646], "birefringence": 0.014, "reflectance_below_the_gap": 0.059, "electronic_polarisability_Å3_per_formula_unit": 7.67, "electronic_permittivity_tensor": [[2.7, 0, 0.02], [0, 2.69, 0], [0.02, 0, 2.67]], "born_charges_e": [{"site": "Ca1", "mean": 2.39, "tensor": [[2.36, -0.06, 0.07], [-0.07, 2.31, 0.05], [0.03, 0.05, 2.49]]}, {"site": "Ca2", "mean": 2.4, "tensor": [[2.39, -0.03, 0.12], [-0.01, 2.36, 0.02], [0.14, 0.01, 2.44]]}, {"site": "Al1", "mean": 2.5, "tensor": [[2.45, -0.06, 0.08], [-0.09, 2.61, -0.07], [0.01, -0.01, 2.43]]}, {"site": "Al2", "mean": 2.52, "tensor": [[2.62, -0.04, -0.08], [-0.03, 2.49, 0.02], [0.03, -0.03, 2.45]]}, {"site": "Al3", "mean": 2.52, "tensor": [[2.69, 0.08, 0], [0.03, 2.48, 0.03], [0.03, 0.09, 2.41]]}, {"site": "Al4", "mean": 2.53, "tensor": [[2.51, -0.01, 0.01], [0.01, 2.56, 0.05], [-0.03, 0, 2.52]]}, {"site": "O1", "mean": -1.85, "tensor": [[-2.06, 0.18, 0.07], [0.2, -1.79, -0.35], [0.09, -0.37, -1.72]]}, {"site": "O2", "mean": -1.89, "tensor": [[-1.85, 0.02, -0.14], [-0.01, -2.15, 0.25], [-0.13, 0.27, -1.67]]}, {"site": "O3", "mean": -1.84, "tensor": [[-1.82, -0.24, -0.35], [-0.24, -1.92, 0.11], [-0.34, 0.08, -1.78]]}, {"site": "O4", "mean": -1.85, "tensor": [[-1.51, -0.08, 0.12], [-0.1, -1.69, 0.11], [0.09, 0.06, -2.36]]}, {"site": "O5", "mean": -1.84, "tensor": [[-1.67, 0.18, -0.25], [0.2, -2.12, -0.27], [-0.26, -0.29, -1.74]]}, {"site": "O6", "mean": -1.86, "tensor": [[-1.87, -0.18, 0.13], [-0.18, -1.43, 0.06], [0.14, 0.01, -2.28]]}, {"site": "O7", "mean": -1.86, "tensor": [[-2.12, -0.19, 0.36], [-0.19, -1.81, 0.11], [0.38, 0.13, -1.64]]}, {"site": "O8", "mean": -1.86, "tensor": [[-2.12, 0.11, -0.15], [0.11, -1.91, 0.17], [-0.17, 0.16, -1.55]]}]}, "measured": ["Measured on CaAl2O4 (P21/c): refractive index 1.643 (at 589 nm, single value).", "Measured on CaAl2O4 (P21/c): size of the birefringence 0.02 (single crystal, at 589 nm)."], "ground_state": {"method": "r²SCAN", "program": "dft", "energy_above_hull_meV_per_atom": 15, "magnetic_order": "none"}, "notes_on_the_results": {"notes": ["The remaining notes are on the crystal's structure and ground state.", "The crystal lies 15 meV per atom above another structure of this formula, one from the Materials Project in space group P2_1/m."]}, "run_times": {"this_property": ["HSE06 single point (28 atoms, 12 k-points): 19 s on 16 vCPUs (AMD EPYC).", "HSE06 DFPT permittivity and Born charges with their ground state (28 atoms, 12 k-points, further k-points of its own for the field's response): 97 s on 16 vCPUs (AMD EPYC).", "Together these used 31 vCPU-minutes."]}}